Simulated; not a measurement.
{"formula": "TcSi", "space_group": "P2_13", "property": "phonon-limited electrical resistivity", "method": {"name": "Harmonic phonons and their coupling to the electrons by linear response in r²SCAN, without spin–orbit coupling, and then the Boltzmann equation, whose result our own script scales to the converged plasma energy", "program": "dft", "known_error": "In our tests it gave 0.35 to 1.6 times the measured resistivities of 37 compounds, and typically 0.85 times."}, "notes": ["The mesh of phonons stands for a supercell 14 Å wide. The electrons' smearing of 0.4 eV, with which the phonons were calculated, can hide a weak charge-density wave. For the sums over the Fermi surface, the phonons and their coupling were interpolated onto a much denser mesh.", "In our tests on 20 superconductors, λ in r²SCAN was typically 1.5 times the value inferred from experiment."], "caution": "Some of these results are doubtful; see the notes after them.", "structure": {"cell": {"a": 4.745}, "sites": [["Tc", "4a", 0.1153, 0.1153, 0.1153], ["Si", "4a", 0.4051, 0.4051, 0.4051]], "relaxed_in": "r²SCAN", "starting_structure": "a calculated one from the Materials Project"}, "values": {"resistivity_300K_microohm_cm": 67, "resistivity_rise_300K_percent_per_K": 0.38, "resistivity_77K_microohm_cm": 8.5, "resistivity_of_8nm_wire_along_best_of_three_axes_300K_microohm_cm": 86, "current_weighted_mean_free_path_300K_nm": 2.4, "drude_lifetime_300K_fs": 7.1, "electronic_thermal_conductivity_by_wiedemann_franz_300K_W_per_m_K": 11, "plasma_energy_eV": 3.2, "root_mean_square_fermi_speed_1e6_m_per_s": 0.28, "states_of_both_spins_at_fermi_level_per_eV_per_atom": 0.64, "electron_phonon_coupling_lambda": 0.57, "transport_electron_phonon_coupling": 0.6, "phonon_energy_below_which_half_of_the_transport_coupling_lies_meV": 21, "phonon_energy_below_which_half_of_the_resistivity_at_77K_lies_meV": 17}, "ground_state": {"method": "r²SCAN", "program": "dft", "energy_above_hull_meV_per_atom": 0, "magnetic_order": "none"}, "notes_on_the_results": {"notes": ["In μΩ cm, the resistivity is 1207 times the transport coupling, λ_tr, over the square of the plasma energy in eV, times 0.93 for how fully 300 K excites the phonons, and times 1.01 for the rest: the current favours the states that scatter least, and the bands change within kT of the Fermi level. The rise with temperature and the value at 77 K are by Ziman's formula, which at 77 K lay 10 to 80% above the full Boltzmann equation in our tests.", "The mean free path is so short that a real crystal's resistivity would begin to saturate, below the value given. The wire is a square one along an edge of the cubic cell, whose walls scatter every electron diffusely. Wires in other directions may differ: in our two tests on cubic metals, they gave up to 7% more in NiAl, and about twice as much in ReO₃.", "The mean free path isn't scaled to the converged plasma energy, and its convergence with the mesh for the Fermi surface wasn't checked. With an eighth of the points on the mesh for the Fermi surface, the resistivity comes out 2% lower, and the wire's differs by 2%. The full mesh's density of states is within 3% of the converged one. The phonons' own mesh wasn't refined. The phonons were calculated directly at none of the wavevectors that would double the primitive cell, so an instability there could be missed."]}, "run_times": {"this_property": ["r²SCAN single point, 2 runs (8 atoms): 3 s (5×5×5 k-mesh) and 9 s (864 k-points) on 4 vCPUs (Intel Xeon 6975P-C).", "r²SCAN relaxation (8 atoms, 432 k-points, 4 steps): 8 s on 4 vCPUs (Intel Xeon 6975P-C).", "r²SCAN DFPT electron–phonon coupling with its ground state, Boltzmann resistivity and Eliashberg equations (8 atoms, 6×6×6 k-mesh, 3×3×3 q-mesh, 18×18×18 fine k- and q-mesh): 8.9 min on 60 vCPUs (Intel Xeon).", "Together these used 8.9 vCPU-hours."]}}